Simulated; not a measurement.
{"formula": "ZrTe5", "space_group": "Cmcm", "property": "Bader charges", "method": {"name": "r²SCAN+rVV10, with Bader's analysis of the density", "program": "our DFT code", "known_error": "In our tests on over 100 crystals, our DFT code's and VASP's mean charges of an element differed by 0.01 e in the median, and by about 0.3 e at most, in perchlorates, where our DFT code's match a calculation with all the electrons."}, "notes": ["Sites are numbered by element in the order of the structure's list, and are given only where an element's atoms differ by 0.05 e or more.", "A Bader charge is not an oxidation state: in a salt it's usually smaller, and in an alloy it also counts how the atoms share the space.", "Our own script averages the atoms' charges, and gives any maximum of the density on a bond between two like atoms of a non-metal or metalloid to those atoms.", "Electrons between the atoms, as in an electride, count as an atom's unless the density has a maximum there.", "The values leave out spin–orbit coupling."], "caution": "The crystal's structure or ground state is in some doubt; see the notes after the results.", "values": {"mean_charges_e": {"Zr": 1.69, "Te": -0.34}, "charges_of_unlike_sites_e": {"Te1": -0.56, "Te2": -0.14, "Te3": -0.42}, "mean_basin_volumes_Å3": {"Zr": 14.6, "Te": 37.2}}, "structure": {"cell": {"a": 4.022, "b": 14.792, "c": 13.675}, "sites": [["Zr", "4c", 0, 0.1821, 0.25], ["Te", "4c", 0, 0.8324, 0.25], ["Te", "8f", 0, 0.2888, 0.0656], ["Te", "8f", 0, 0.4319, 0.6493]], "relaxed_in": "r²SCAN+rVV10", "starting_structure": "a calculated one from the Materials Project"}, "ground_state": {"method": "r²SCAN+rVV10", "program": "our DFT code", "energy_above_hull_meV_per_atom": 0, "magnetic_order": "none"}, "notes_on_the_results": {"notes": ["The remaining notes are on the crystal's structure and ground state.", "The ground state's bands, in r²SCAN+rVV10, touch or overlap only slightly, and that functional can close a real gap."]}, "run_times": {"this_property": ["Our DFT code, r²SCAN+rVV10 single point with Bader charges (12 atoms, 96 k-points): 41 s on 4 vCPUs (Intel Xeon)."]}}